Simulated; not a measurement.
{"formula": "Ir3Ge7", "space_group": "Im-3m", "property": "optical response and colour of a metal", "method": {"name": "r²SCAN", "program": "dft", "known_error": "In our tests on 21 metals, its reflectance near 633 nm missed the measured one by 4 percentage points in the median, but by 19 to 28 in copper, TiN and AuAl₂, and in an earlier test by 38 in VN."}, "notes": ["The spectrum is that of independent particles, without local fields or spin–orbit coupling. The free electrons' damping isn't calculated, but taken as 0.1 eV. The transitions between bands are smeared by 0.1 eV, and their lifetimes, which would smooth peaks and dips, are left out.", "A reflectance is a flat surface's at normal incidence, and the colour is that of its mirror reflection in daylight. They and ε are means over polarisations. The film is free-standing and has that mean ε, and the sunlight is AM1.5G. The sphere is far smaller than the wavelength, and a value for a range is a mean over photon energy. The dip is the lowest clear local minimum from 390 to 750 nm, and its place is only rough."], "caution": "Some of these results are doubtful; see the notes after them.", "values": {"unscreened_plasma_energy_of_free_electrons_eV": null, "lowest_plasmon_eV": null, "interband_onset_eV": 0.44, "reflectance_percent": {"450 nm": 52, "550 nm": 48, "633 nm": 48, "650 nm": 49}, "permittivity_at_633_nm": {"ε1": 15, "ε2": 19}, "dip_in_reflectance": {"wavelength_nm": 620, "reflectance_percent": 47}, "interband_ε2": {"0.5 eV": 1.6, "0.75 eV": 13, "1 eV": 12, "1.25 eV": 15, "1.5 eV": 20, "2 eV": 18, "3 eV": 24, "5 eV": 13}, "colour_CIELAB": {"L*": 75, "a*": 1, "b*": -4, "C*": 4}, "sunlight_absorbed_by_an_opaque_piece_percent": 49, "daylight_through_a_10_nm_film_percent": 21, "absorption_of_a_small_sphere_in_water_um2_per_um3": {"400 to 700 nm": 6.7, "700 to 1350 nm": 2.0}, "mean_interband_ε2_from_800_to_2500_nm": 13}, "structure": {"cell": {"a": 8.704}, "sites": [["Ir", "12e", 0.3398, 0, 0], ["Ge", "12d", 0.25, 0, 0.5], ["Ge", "16f", 0.1673, 0.1673, 0.1673]], "relaxed_in": "r²SCAN", "starting_structure": "a calculated one from the Materials Project"}, "ground_state": {"method": "r²SCAN", "program": "dft", "energy_above_hull_meV_per_atom": 10, "magnetic_order": "none"}, "notes_on_the_results": {"notes": ["In this method it is a semimetal, whose few free carriers depend on how the Fermi level is smeared. Their plasma energy comes out about 1.3 eV, which is too rough to count as a value, and the plasmon gets none either.", "Up to 8 eV, the mean ε₂ of the transitions between bands has local peaks of 29 at 1.7 eV, 29 at 3.4 eV and 17 at 5.5 eV. It first reaches 1 at 0.44 eV.", "The absorption of a small sphere of it in water has no strong, clear peak between 0.5 and 5 eV, but rises to 35 μm² per μm³ by 5 eV. The sphere's plasmon needs ε₁ near −3.5 and a small ε₂.", "The remaining notes are on the crystal's structure and ground state.", "Spin–orbit coupling takes the ground state's density of states at the Fermi level from 0.07 to 0.13 per eV per atom."]}, "run_times": {"this_property": ["r²SCAN single point with independent-particle optics (20 atoms, 6×6×6 k-mesh, 128 empty bands): 42 min on 4 vCPUs (Intel Xeon)."]}}